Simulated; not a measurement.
{"material": "P4₂/mnm IrO₂(100) on P6₃/mmc MnAs(10-10)", "family": "joints between two conductors", "design": {"substrate": "MnAs", "film": "IrO2", "fit": 1}, "method": "One abrupt interface between two stoichiometric slabs in vacuum, at 0 K, with the film strained to the substrate. Indices are on the axes of each space group's standard setting. Each crystal was relaxed beforehand in r²SCAN+rVV10 in VASP. The learned potential PET-MAD ranked its faces and endings, and with D3 chose the arrangement, and but for magnetic metals and some other magnets set the film's thinning and inner displacements and each slab's far face, which DFT holds as they are. r²SCAN+rVV10 in our DFT code (PAW, 480 eV, dipole correction) relaxed up to 6 Å on each side of the interface, and the same atoms of each slab alone, for up to three pairs of endings. The values are those of the pair with the highest work of separation less the cost of its two cuts, which is the potential's less what the bare slabs gain in DFT.", "check_against_measurements": {"summary": "The works were compared with published values for 30 pairs. The 6 pairs of solid elements, whose values rest on estimated surface energies, were 0.27 J/m² off (root mean square), but the 24 of a metal on a carbide, nitride or boride, mostly measured as liquid drops and then raised by 28% (the median by which the solid metals' calculated surface energies exceed their liquids' measured surface tensions), were 1.3 J/m² too high on average, and their differences hardly beat predicting none (1.15 against 1.26 J/m²). The work functions of 41 faces, nearly all of elements, were 0.31 eV off, and 0.11 eV too low on average. Works between other compounds, and the distance, are unchecked. About a fifth of the library was added after this comparison: most of its magnets, ordered alloys and semimetals, every crystal of over 24 atoms, and those with Pr, Nd or a noble gas.", "properties": {"work of separation": {"bar": "missed, with an error in a change of 1.18 J/m², against a bar of 0.45 and 1.44 for predicting no change", "least_change_taken_as_resolved": "1.45 J/m²"}, "contact potential": {"bar": "missed, with an error in a change of 0.41 eV, against a bar of 0.30 and 0.82 for predicting no change", "least_change_taken_as_resolved": "0.45 eV"}}}, "warnings": ["r²SCAN often makes a magnetic metal's moments too large, as it may MnAs's.", "Nothing tests how far the two crystals would react in time, or whether this interface could be grown. Other faces, endings or oxygen contents can give very different values."], "caution": "Some of these results are doubtful; see the notes after them.", "substrate": {"formula": "MnAs", "space_group": "P6_3/mmc", "lattice_lengths_A": [3.736, 3.736, 5.686], "face": "(10-10)", "cells_in_the_ending": 1, "outer_planes_before_relaxing": "As, Mn₂ at 1.1 Å, As at 2.2 Å", "on_the_relaxed_bare_face": "each element's outermost atom lies at a depth of 0.0 Å for As and 1.1 Å for Mn", "bare_work_function_eV": 4.89}, "film": {"formula": "IrO2", "space_group": "P4_2/mnm", "lattice_lengths_A": [4.47, 4.47, 3.159], "face": "(100)", "cells_in_the_ending": 1, "outer_planes_before_relaxing": "O, Ir at 0.9 Å, O at 1.7 Å, O at 2.2 Å", "on_the_relaxed_bare_face": "each element's outermost atom lies at a depth of 0.0 Å for O and 0.9 Å for Ir", "note": "The lattice lengths are the unstrained crystal's, and the bare levels the strained film's.", "bare_work_function_eV": 6.25}, "fit": "3 cells of IrO₂(100) on 2 of MnAs(10-10), with [01-1] along [0001], in 42.5 Å² and 86 atoms; the film is strained by +3.9% and −3.5% in the plane and −0.3% along its normal", "values": {"work_of_separation_J_per_m2": 2.26, "shortest_distance_across_A": 1.83, "contact_potential_eV": 1.35}, "standard_errors": {}, "definitions": {"work_of_separation_J_per_m2": "The energy to part the interface into two relaxed slabs, with the film still strained.", "shortest_distance_across_A": "The shortest distance between an atom of the substrate and one of the film.", "contact_potential_eV": "The film's work function less the substrate's, on the bare faces that join."}, "search": ["the learned potential PET-MAD, with D3's dispersion, relaxed 32 placings, and has a work of separation of 3.25 J/m² for this one", "MnAs ends, before relaxing and in one cell of its face, in As, Mn₂ at 1.1 Å, As at 2.2 Å", "IrO₂ ends, before relaxing and in one cell of its face, in O, Ir at 0.9 Å, O at 1.7 Å, O at 2.2 Å", "the potential has no spin, and was given V in place of Mn", "in the search, magnetic MnAs kept its bulk's structure throughout"], "other_endings": [], "bonding": "shortest distance across 1.83 Å (O–Mn, the film's atom first); contacts within 1.17 times their covalent radii and 0.7 Å of both atoms' shortest: O–Mn 11.8 per nm² at 1.83–2.17 Å, Ir–As 4.7 per nm² at 2.33–2.38 Å", "magnetism": ["bulk MnAs is ferromagnetic, with 3.8 µB on Mn and 3.6 µB for each formula unit, which came lowest from 6 collinear starts in VASP's r²SCAN before it was relaxed, by 61 meV for each magnetic atom; longer and non-collinear orders weren't tried, and the real crystal's may differ", "in our DFT code's spheres, which differ from VASP's, its magnetic atoms nearest the interface have 2.7 to 3.6 µB on Mn, against 3.8 µB on Mn at the bare face; inside the slab they have 3.7 µB on Mn", "with spins started as in the bulk, the joined cell has 54.1 µB, and its parts 59.0"], "moments_of_the_structures_atoms_bohr_magnetons": [-0.26, 3.85, 3.85, -0.17, -0.19, 3.66, 3.66, -0.17, -0.18, 3.64, 3.66, -0.19, -0.19, 3.62, 2.94, -0.13, -0.25, 3.85, 3.85, -0.17, -0.19, 3.67, 3.67, -0.17, -0.17, 3.66, 3.7, -0.17, -0.17, 3.35, 2.74, -0.16, -0.21, -0.34, -0.08, -0.06, -0.08, -0.03, -0.01, -0.02, 0.01, 0.02, 0.08, 0.01, 0.02, -0.09, -0.05, -0.16, -0.12, 0.06, -0.21, -0.34, -0.08, -0.06, -0.08, -0.02, -0.01, -0.0, 0.02, 0.02, 0.05, 0.03, 0.02, 0.06, -0.01, -0.02, -0.12, 0.02, -0.21, -0.34, -0.08, -0.06, -0.09, -0.02, -0.01, -0.02, 0.01, 0.01, 0.08, 0.02, 0.03, 0.02, 0.02, -0.06, -0.18, 0.0], "structure": {"cell_A": [[0.0, 5.686, 0.0], [-7.472, 0.0, 0.0], [0.0, 0.0, 40.32]], "symbols": "As Mn Mn As As Mn Mn As As Mn Mn As As Mn Mn As As Mn Mn As As Mn Mn As As Mn Mn As As Mn Mn As O Ir O O Ir O O Ir O O Ir O O Ir O O Ir O O Ir O O Ir O O Ir O O Ir O O Ir O O Ir O O Ir O O Ir O O Ir O O Ir O O Ir O O Ir O", "substrate_atoms": 32, "positions_from_the_learned_potential_A": [[-3.74, 1.42, 7.16], [-1.87, 0.0, 8.24], [-1.87, 2.84, 8.24], [-0.0, 4.26, 9.31], [-1.87, 1.42, 10.39], [-3.74, 0.0, 11.47], [-3.74, 2.84, 11.47], [-1.87, 4.26, 12.55], [-3.74, 1.42, 13.63], [-1.87, 0.0, 14.71], [-1.87, 2.84, 14.71], [-0.0, 4.26, 15.79], [-1.87, 1.42, 16.86], [-3.74, 0.0, 17.94], [-3.74, 2.84, 17.94], [-1.87, 4.26, 19.02], [-7.47, 1.42, 7.16], [-5.6, 0.0, 8.24], [-5.6, 2.84, 8.24], [-3.74, 4.26, 9.31], [-5.6, 1.42, 10.39], [-7.47, 0.0, 11.47], [-7.47, 2.84, 11.47], [-5.6, 4.26, 12.55], [-7.47, 1.42, 13.63], [-5.6, 0.0, 14.71], [-5.6, 2.84, 14.71], [-3.74, 4.26, 15.79], [-5.6, 1.42, 16.86], [0.0, 0.0, 17.94], [0.0, 2.84, 17.94], [-5.6, 4.26, 19.02], [-6.14, 4.95, 33.16], [-7.09, 0.64, 32.14], [-5.29, 0.43, 31.28], [-0.3, 5.14, 30.78], [-7.03, 3.49, 29.91], [-6.3, 1.82, 29.03], [-6.29, 4.66, 28.53], [-7.03, 0.63, 27.66], [-5.27, 0.39, 26.8], [-0.29, 5.13, 26.29], [-7.02, 3.47, 25.43], [-6.3, 1.81, 24.54], [-6.29, 4.67, 24.09], [-7.08, 0.6, 23.18], [-5.33, 0.38, 22.31], [-0.32, 5.18, 21.8], [-6.74, 2.74, 20.52], [-3.79, 2.51, 19.58], [-1.16, 1.16, 33.16], [-2.11, 2.53, 32.14], [-0.31, 2.33, 31.28], [-2.79, 1.35, 30.78], [-2.05, 5.38, 29.91], [-1.32, 3.72, 29.03], [-1.31, 0.87, 28.53], [-2.05, 2.53, 27.66], [-0.29, 2.29, 26.8], [-2.78, 1.34, 26.29], [-2.05, 5.37, 25.43], [-1.28, 3.74, 24.53], [-1.32, 0.9, 24.08], [-2.02, 2.55, 23.17], [-0.29, 2.15, 22.17], [-2.79, 1.34, 21.9], [-2.04, 5.4, 21.02], [-0.15, 1.46, 19.24], [-3.65, 3.06, 33.16], [-4.6, 4.43, 32.14], [-2.8, 4.23, 31.28], [-5.28, 3.25, 30.78], [-4.54, 1.59, 29.91], [-3.81, 5.61, 29.03], [-3.8, 2.76, 28.53], [-4.54, 4.42, 27.66], [-2.78, 4.18, 26.8], [-5.27, 3.24, 26.29], [-4.53, 1.58, 25.42], [-3.79, 5.61, 24.54], [-3.77, 2.8, 24.07], [-4.57, 4.44, 23.19], [-2.85, 4.13, 22.23], [-5.36, 3.2, 21.9], [-4.56, 1.62, 21.04], [-3.74, 0.15, 19.91]], "relaxed_positions_A": [[-3.74, 1.42, 7.16], [-1.87, 0.0, 8.24], [-1.87, 2.84, 8.24], [0.0, 4.26, 9.31], [-1.87, 1.42, 10.39], [-3.74, 0.0, 11.47], [-3.74, 2.84, 11.47], [-1.87, 4.26, 12.55], [-3.74, 1.42, 13.63], [-1.84, -0.01, 14.69], [-1.88, 2.86, 14.7], [0.01, 4.23, 15.84], [-1.89, 1.42, 16.78], [-3.63, 0.21, 18.31], [-3.8, 3.0, 17.86], [-1.76, 4.11, 18.9], [-7.47, 1.42, 7.16], [-5.6, 0.0, 8.24], [-5.6, 2.84, 8.24], [-3.74, 4.26, 9.31], [-5.6, 1.42, 10.39], [-7.47, 0.0, 11.47], [-7.47, 2.84, 11.47], [-5.6, 4.26, 12.55], [-7.47, 1.42, 13.63], [-5.62, -0.01, 14.71], [-5.58, 2.84, 14.72], [-3.74, 4.34, 15.79], [-5.58, 1.4, 16.85], [-0.02, 0.02, 18.04], [-0.02, 2.7, 17.98], [-5.77, 4.14, 18.96], [-6.08, 4.75, 33.13], [-7.03, 0.44, 32.11], [-5.23, 0.23, 31.25], [-0.24, 4.94, 30.75], [-6.97, 3.28, 29.88], [-6.24, 1.62, 29.01], [-6.23, 4.46, 28.5], [-6.97, 0.43, 27.63], [-5.21, 0.19, 26.78], [-0.23, 4.93, 26.26], [-6.97, 3.27, 25.4], [-6.26, 1.6, 24.56], [-6.24, 4.46, 24.05], [-7.02, 0.39, 23.16], [-5.24, 0.25, 22.4], [-0.21, 5.03, 21.72], [-6.72, 2.62, 20.53], [-3.66, 2.07, 19.43], [-1.1, 0.96, 33.13], [-2.05, 2.33, 32.11], [-0.25, 2.13, 31.25], [-2.73, 1.15, 30.75], [-1.99, 5.18, 29.88], [-1.26, 3.52, 29.01], [-1.25, 0.66, 28.5], [-1.99, 2.32, 27.63], [-0.23, 2.09, 26.78], [-2.72, 1.14, 26.26], [-1.99, 5.17, 25.41], [-1.24, 3.54, 24.52], [-1.27, 0.68, 24.04], [-1.96, 2.34, 23.15], [-0.18, 2.01, 22.25], [-2.7, 1.15, 21.85], [-1.99, 5.17, 20.96], [-0.37, 1.47, 19.37], [-3.59, 2.85, 33.13], [-4.54, 4.23, 32.11], [-2.74, 4.02, 31.25], [-5.22, 3.04, 30.75], [-4.48, 1.39, 29.88], [-3.75, 5.41, 29.01], [-3.74, 2.56, 28.5], [-4.48, 4.22, 27.63], [-2.72, 3.98, 26.78], [-5.21, 3.03, 26.26], [-4.48, 1.39, 25.39], [-3.75, 5.41, 24.55], [-3.74, 2.58, 24.01], [-4.5, 4.24, 23.17], [-2.73, 3.97, 22.27], [-5.23, 3.1, 21.79], [-4.51, 1.43, 21.03], [-3.87, -0.29, 20.23]], "largest_force_eV_per_A": 0.047}, "notes_on_the_results": {"warnings": ["The joined cell has rearranged, moving an atom of O in IrO₂ by 2.7 Å, and another search could end elsewhere.", "The crystals have begun to react or mix, and the values include that. These atoms have lost at least half of their shortest bonds to their own crystal, and are bonded to the other: 2 O of IrO₂ (from Ir to Mn)."]}, "run_times": ["structure search with the learned potential PET-MAD and D3 (86 atoms): 221 s on 16 vCPUs (AMD EPYC).", "r²SCAN+rVV10 relaxation of a slab in our DFT code, 4 runs (32 to 86 atoms): 78 to 3,643 s each on 16 vCPUs (Intel Xeon).", "r²SCAN+rVV10 single point of a slab in our DFT code, 3 runs (32 to 86 atoms): 44 to 506 s each on 16 vCPUs (AMD EPYC, Intel Xeon)."]}